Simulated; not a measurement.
{"formula": "Na3DyCl6", "space_group": "P2_1/c", "property": "relaxed structure and formation energy", "method": {"name": "r²SCAN+rVV10", "program": "our DFT code", "known_error": "On compounds with a large volume per atom in our tests, it missed measured formation enthalpies by 0.06 eV per atom and volumes by 1.7% on average. Its competing phases and elements may have used any of our builds. Put on one zero, their energies agreed within 0.13 meV per atom in nine of ten, but about one magnetic run in fifty ended in another state."}, "notes": ["A learned potential took the relaxation's first steps, and DFT finished it. No distortion of lower symmetry was looked for, except any that an order of spins or orbitals brings, so the crystal may be unstable against one.", "The hull is built from a list of measured and predicted phases of these elements, in the same method. Most of those were relaxed by a learned potential and then loosely by DFT, which in a few left the potential's cell as it was.", "A label such as Na1 counts that element's sites, in the structure's order.", "The formation energy is relative to bcc Na, hcp Dy (taken without spin, though weak 5d moments would lower that metal by about 20 meV per atom in r²SCAN with 4f frozen) and Cl₂ molecules.", "Dy is calculated as trivalent, with its 4f electrons held in the core, so their moment and levels are left out. Its PAW file is pslibrary's, regenerated with an added f projector that was set by agreement with VASP.", "Holding 4f in the core leaves false steps in formation energy from one lanthanide to the next. The energy above the hull mostly cancels these steps. A frozen 4f shell overstates the lanthanides' contraction. In our r²SCAN tests against measured cells, insulators' volumes were typically 2% too large with Pr or Nd and 1 to 2% too small with Dy to Tm, against 0.5% too large with Y, La or Lu.", "The gap in r²SCAN+rVV10 is usually too narrow, but the 4f levels that are left out, above all Pr's and Tb's, can really lie inside a wide gap, and make the real one narrower still."], "values": {"formation_energy_eV_per_atom": -2.368, "energy_above_hull_meV_per_atom": 7, "band_gap_eV": 5.88, "gap_is_direct": true, "least_direct_gap_eV": 5.88, "density_g_per_cm3": 3.04, "volume_Å3_per_atom": 24.25, "magnetic_order_without_4f_moments": "none", "dimensions_of_bonding": 3, "is_polar": false, "nearest_neighbours_Å": {"Dy–Cl": 2.61, "Na–Cl": 2.69}, "neighbours": {"Na1": "6 Cl (2 at 2.69, 2 at 2.72 and 2 at 2.82 Å) [NaCl₆ octahedron, angles 86 to 94°]", "Na2": "7 Cl at 2.79 to 3.46 Å [1 more Cl at 3.75 Å]", "Dy": "6 Cl (2 at 2.61, 2 at 2.63 and 2 at 2.64 Å) [DyCl₆ octahedron]", "Cl1": "1 Dy at 2.61 Å and 4 Na (2 at 2.69 to 2.79 and 2 at 3.15 to 3.46 Å)", "Cl2": "1 Dy at 2.63 Å and 3 Na (1 at 2.72, 1 at 2.84 and 1 at 3.05 Å)", "Cl3": "1 Dy at 2.64 Å and 3 Na (2 at 2.81 and 1 at 2.82 Å)"}, "shortest_distances_of_other_pairs_Å": {"Na–Na": 3.84, "Na–Dy": 3.95}, "lowest_mixture_of_other_formulas": [{"formula": "NaCl", "space_group": "Fm-3m", "share_of_atoms": 0.6, "formation_energy_eV_per_atom": -2.147, "structure_is_from": "the Materials Project"}, {"formula": "DyCl3", "space_group": "Cmcm", "share_of_atoms": 0.4, "formation_energy_eV_per_atom": -2.717, "structure_is_from": "the Materials Project"}], "energy_above_that_mixture_meV_per_atom": 7}, "measured": ["Measured at an unlisted temperature: a = 6.879 Å, b = 7.282 Å, c = 12.199 Å and β = 123.50° (Schurz et al., Acta Crystallographica E, 2011; COD 2230028). The relaxed volume is 4.8% smaller. In the measured cell, the relaxed fractional coordinates put every atom within 0.13 Å of its measured place.", "Measured: volume 25.48 Å³/atom (293 K, diffraction)."], "structure": {"cell": {"a": 6.7, "b": 7.226, "c": 11.932, "beta": 122.89}, "sites": [["Na", "2a", 0, 0, 0], ["Na", "4e", 0.2077, 0.0882, 0.7418], ["Dy", "2d", 0.5, 0, 0.5], ["Cl", "4e", 0.1114, 0.1802, 0.4313], ["Cl", "4e", 0.2518, 0.6917, 0.4205], ["Cl", "4e", 0.4052, 0.0625, 0.2576]], "relaxed_in": "r²SCAN+rVV10", "before_relaxation": {"source": "a measured one from the Crystallography Open Database", "space_group": "P2_1/c", "cell": {"a": 6.879, "b": 7.282, "c": 12.199, "beta": 123.5}, "sites": [["Na", "2a", 0, 0, 0], ["Na", "4e", 0.2205, 0.0749, 0.7422], ["Dy", "2d", 0.5, 0, 0.5], ["Cl", "4e", 0.1213, 0.1789, 0.4362], ["Cl", "4e", 0.2542, 0.6948, 0.4226], ["Cl", "4e", 0.3988, 0.0652, 0.2606]]}}, "notes_on_the_results": {"notes": ["Through its 6 Cl, Na1 shares faces with 2 Na, edges with 2 Na, and corners with 4 Na (Na–Cl–Na 106 to 126°) and 6 Dy. Through its 7 Cl, Na2 shares a face with 1 Na, edges with 4 Na and 3 Dy, and corners with 6 Na and 1 Dy. Through its 6 Cl, Dy shares edges with 6 Na, and corners with 8 Na.", "Another structure of this formula, one built by analogy with a form of Na₃YCl₆, in space group R-3, lies 11 meV per atom above the crystal.", "The relaxed crystal is itself among the listed phases, one from the Materials Project, and the Materials Project or the COD lists a sample in its space group.", "No moments survive from a start with parallel spins.", "The band gap is direct, at Γ."]}, "run_times": {"relaxation_and_ground_state": ["Our DFT code, r²SCAN+rVV10 single point, 2 runs (20 atoms): 8 s (24 k-points, spin-polarised) and 11 s (90 k-points) on 16 vCPUs (AMD EPYC).", "Our DFT code, r²SCAN+rVV10 relaxation (20 atoms, 24 k-points, 5 steps): 10 s on 16 vCPUs (AMD EPYC).", "Our DFT code, r²SCAN+rVV10 single point with band energies, 2 runs (20 atoms, 24 k-points): 9 s (bands at 24 k-points) and 11 s (bands at 51 k-points) on 16 vCPUs (AMD EPYC).", "Together these used 13 vCPU-minutes."]}}